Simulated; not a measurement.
{"formula": "K2Cr2SnS6", "space_group": "C2/m", "property": "Bader charges", "method": {"name": "r²SCAN, with Bader's analysis of the density", "program": "our DFT code", "known_error": "In our tests on over 100 crystals, our DFT code's and VASP's mean charges of an element differed by 0.01 e in the median, and by about 0.3 e at most, in perchlorates, where our DFT code's match a calculation with all the electrons."}, "notes": ["A Bader charge is not an oxidation state: in a salt it's usually smaller, and in an alloy it also counts how the atoms share the space.", "Our own script averages the atoms' charges, and gives any maximum of the density on a bond between two like atoms of a non-metal or metalloid to those atoms.", "The values leave out spin–orbit coupling.", "The remaining notes are on the crystal's structure and ground state.", "r²SCAN can choose the wrong magnetic order, or give one to a crystal that really has none."], "caution": "The crystal's structure or ground state is in some doubt; see the notes after the results.", "structure": {"cell": {"a": 6.255, "b": 10.884, "c": 7.7, "beta": 105.17}, "sites": [["K", "4g", 0, 0.1641, 0], ["Cr", "4h", 0, 0.3329, 0.5], ["Sn", "2c", 0, 0, 0.5], ["S", "4i", 0.289, 0, 0.3185], ["S", "8j", 0.2321, 0.1742, 0.6794]], "relaxed_in": "r²SCAN", "starting_structure": "a calculated one from the Alexandria database"}, "values": {"mean_charges_e": {"K": 0.82, "Cr": 1.43, "Sn": 1.7, "S": -1.04}, "mean_basin_volumes_Å3": {"K": 21.5, "Cr": 9.9, "Sn": 14.5, "S": 28.2}}, "ground_state": {"method": "r²SCAN", "program": "our DFT code", "energy_above_hull_meV_per_atom": 0, "magnetic_order": "antiferromagnetic"}, "notes_on_the_results": {"notes": ["The basins leave out 3% of the cell, where the density is under 0.001 electrons per bohr³.", "The remaining notes are on the crystal's structure and ground state.", "Without a U, the gap in r²SCAN of a compound with moments on an open d shell can be several times too narrow."]}, "run_times": {"this_property": ["Our DFT code, r²SCAN single point with Bader charges (22 atoms, 80 k-points, spin-polarised): 19 s on 16 vCPUs (AMD EPYC)."]}}